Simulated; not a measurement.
{"formula": "SrCa4Mg5", "space_group": "P4/mmm", "property": "optical response and colour of a metal", "method": {"name": "r²SCAN", "program": "dft", "known_error": "In our tests on 21 metals, its reflectance near 633 nm missed the measured one by 4 percentage points in the median, but by 19 to 28 in copper, TiN and AuAl₂, and in an earlier test by 38 in VN."}, "notes": ["The spectrum is that of independent particles, without local fields or spin–orbit coupling. The free electrons' damping isn't calculated, but taken as 0.1 eV. The transitions between bands are smeared by 0.1 eV, and their lifetimes, which would smooth peaks and dips, are left out.", "A reflectance is a flat surface's at normal incidence, and the colour is that of its mirror reflection in daylight. They and ε are means over polarisations. The film is free-standing and has that mean ε, and the sunlight is AM1.5G. The sphere is far smaller than the wavelength, and a value for a range is a mean over photon energy. The dip is the lowest clear local minimum from 390 to 750 nm, and its place is only rough.", "The lowest plasmon is taken as the first energy at which ε₁ rises through zero with an ε₂ under 2, or under 5 if that zero is sharp. The strongest peak of energy loss can lie far higher. Over 8 eV ε₁ often grazes zero, so the plasmon can be many eV wide, and another zero could have counted. Its energy hasn't been tested against measurement."], "values": {"unscreened_plasma_energy_of_free_electrons_eV": 5.26, "least_unscreened_plasma_energy_over_polarisations_eV": 5.06, "polarisation_of_plasmon_and_onset": "none, as they are those of the mean ε", "lowest_plasmon_eV": 9.6, "interband_onset_eV": null, "reflectance_percent": {"450 nm": 59, "550 nm": 60, "633 nm": 57, "650 nm": 57}, "permittivity_at_633_nm": {"ε1": -5.8, "ε2": 10}, "dip_in_reflectance": {"wavelength_nm": 400, "reflectance_percent": 54}, "interband_ε2": {"0.5 eV": 14, "0.75 eV": 5.7, "1 eV": 9.9, "1.25 eV": 11, "1.5 eV": 8.3, "2 eV": 9.6, "3 eV": 5.0, "5 eV": 1.8}, "plasmonic_quality_−ε1/ε2_at_633_nm": 0.58, "colour_CIELAB": {"L*": 82, "a*": -3, "b*": 1, "C*": 3}, "sunlight_absorbed_by_an_opaque_piece_percent": 31, "daylight_through_a_10_nm_film_percent": 40, "width_of_hyperbolic_range_eV": 0.0, "absorption_of_a_small_sphere_in_water_um2_per_um3": {"400 to 700 nm": 35, "700 to 1350 nm": 8.1}, "mean_interband_ε2_from_800_to_2500_nm": 9.1}, "structure": {"cell": {"a": 4.011, "c": 20.143}, "sites": [["Sr", "1a", 0, 0, 0], ["Ca", "2g", 0, 0, 0.2074], ["Ca", "2g", 0, 0, 0.4026], ["Mg", "1d", 0.5, 0.5, 0.5], ["Mg", "2h", 0.5, 0.5, 0.1123], ["Mg", "2h", 0.5, 0.5, 0.3049]], "relaxed_in": "r²SCAN", "starting_structure": "a calculated one from the Alexandria database"}, "ground_state": {"method": "r²SCAN", "program": "dft", "energy_above_hull_meV_per_atom": 28, "magnetic_order": "none"}, "notes_on_the_results": {"notes": ["The free electrons' plasma energy is 5.26 eV (5.4 across c and 5.1 along c). With the transitions between bands, the lowest plasmon lies at 9.60 eV, where the mean ε₁ rises through zero and ε₂, with the free electrons' part, is 0.17.", "Up to 8 eV, the mean ε₂ of the transitions between bands has local peaks of 12 at 1.2 eV and 2.7 at 5.5 eV. It is already over 1 at 0.3 eV, the lowest energy that is looked at, so no onset is given. A clear window, in which it stays under 1 just above the plasmon, is looked for only where the plasmon lies under 5 eV.", "Between 0.5 and 5 eV, a small sphere of it in water absorbs with its most prominent peak at 4.13 eV, where its cross-section for each volume is 199 μm² per μm³ and ε is −3.0 + 2.0i. The sphere's plasmon needs ε₁ near −3.5 and a small ε₂."]}, "run_times": {"this_property": ["r²SCAN single point with independent-particle optics (10 atoms, 256 k-points, 128-point k-mesh for the optics, 167 bands, k·p interpolation between the k-points): 1.9 min on 4 vCPUs (AMD EPYC)."]}}